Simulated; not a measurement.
{"material": "amorphous SiO₂/largely crystalline HfO₂ with an oxide layer of 75% Rb and 25% U", "family": "dipole layers between amorphous silica and largely crystalline hafnia", "design": {"dopant": "Rb", "codopant": "U", "share": 25}, "added_cations_1e14_per_cm2": {"Rb": 5.44, "U": 1.81}, "method": "Learned potentials made this structure. NEP89 quenched the two films, and PET-MAD relaxed them, and then, with every mass set to 25 u, melted the middle of the stack at 5000 K, held it at 3200 K for 4.5 ps, cooled it to 1400 K in 9 ps and then to 100 K, and relaxed it. r²SCAN at 500 eV (PAW, Γ point, dipole correction) then relaxed it for up to 12 steps, towards 0.12 eV/Å. Atoms tagged 0 stayed where the potentials put them, and those tagged 2 moved as one body. The undoped stacks' and crystalline oxides' values were calculated beforehand in the DFT code, with the same PAW files. A threshold shift is the vacuum step of a blank, which is the same stack with a layer of HfO₂, less this stack's.", "check_against_measurements": "This method missed its check: for six elements, differences between mean shifts were 0.32 V off, where 0.25 was allowed and predicting no change gives 0.44. That supports a large change's direction, and not its size. The other quantities are unchecked. No measured shift was compared for Rb. No measured shift was compared for U.", "limits": "There is no silicon channel, gate metal or fixed charge, and the layer was put at the interface by hand. The potentials have no explicit long-range electrostatics. PET-MAD's energies favour large dipoles more than r²SCAN's do, so it probably exaggerates differences between layers. The slab's free faces can set its gap. The melt's height is fixed by an assumed volume for each oxide, which the added thickness mostly repeats.", "note": "This is one small glass. Its step scatters from glass to glass by 0.6 to 1.2 V, depending on the layer, so only the mean of many is a prediction. A state's shares are as the DFT code divides it among the atoms, and another division would give other shares.", "zero_of_the_shifts": "The blank only adds HfO₂ to HfO₂, which should shift nothing, yet its vacuum step lies 0.26 ± 0.05 V from that of the stack with no layer, for an unknown cause. So the zero of these shifts is unsure by about that much, and those from the blank were mostly more negative than the measured ones.", "threshold_shift_of_all_cells_V": {"mean": -1.321, "standard_error": 0.109, "cells": 113, "mean_from_the_stack_with_no_layer": -1.048}, "r2SCAN": {"vacuum_step_hafnia_less_silica_eV": 0.667, "slab_gap_eV": 1.162, "highest_filled_state_shares": {"O": 0.95, "Si": 0.0, "Hf": 0.05, "Rb": 0.0, "U": 0.0}, "lowest_empty_state_shares": {"O": 0.14, "Si": 0.0, "Hf": 0.01, "Rb": 0.0, "U": 0.85}, "threshold_shift_V": -2.006, "largest_force_left_eV_per_angstrom": 0.1, "dopants": {"Rb": {"effective_coordination_number": 6.05, "oxygen_bond_angstrom": 2.947, "share_of_its_oxygens_on_Si": 0.66, "share_of_its_oxygens_on_Hf": 0.4}, "U": {"effective_coordination_number": 5.19, "oxygen_bond_angstrom": 2.058, "share_of_its_oxygens_on_Si": 0.31, "share_of_its_oxygens_on_Hf": 0.62}}, "Si_O_Si_bridges": 44, "oxygens_on_one_Si": 8, "O_O_bonds": 0}, "structure_from_the_learned_potentials": {"cell_angstrom": [10.5, 10.5, 30.0], "elements": "O Si O O O O Si O O O Si O O O Si O O Si O Si O Si O O O Si O Si Si O Si Si O O O O Si O O O O O Si O O O O O Si Si Si Si O O O O O O O O Si O O Si Si Si O O Si O Si O Hf O O O Hf Hf Hf O O O Hf Hf O O O Hf Hf O O Hf O O O O Hf O O Hf Hf Hf O O O O O O Hf O Hf O O O O O Hf O Hf Hf O Hf O Hf O O O O O O Hf O Hf O O O O O Hf Hf O O O O Rb O O O O O Rb U Rb Rb Rb O O Rb O U O", "tags": "10101111011001011011101010001011110111000010000100101010010000010110110022222221112212211212111112211222112221112121212121212121221122121211121111111111111111111", "positions_angstrom": [[8.017, 2.754, 10.698], [9.276, 6.598, 8.929], [1.574, 10.489, 10.75], [2.996, 5.014, 5.212], [5.596, 2.936, 11.943], [1.634, 10.12, 14.475], [3.099, 5.783, 13.932], [10.416, 0.618, 12.765], [1.563, 6.036, 6.943], [8.52, 6.341, 10.338], [0.369, 0.978, 11.263], [9.256, 2.443, 7.497], [2.486, 1.594, 8.937], [7.693, 9.638, 13.557], [8.118, 1.306, 7.386], [9.606, 0.718, 10.251], [5.116, 5.27, 10.04], [5.619, 5.34, 8.483], [3.952, 1.006, 11.115], [2.94, 0.446, 9.984], [7.771, 4.585, 12.332], [3.418, 9.474, 7.466], [1.161, 2.148, 14.467], [8.483, 7.932, 8.411], [5.48, 0.598, 13.199], [4.455, 5.193, 5.915], [5.246, 6.572, 5.553], [1.819, 4.564, 6.28], [7.096, 0.427, 12.915], [4.248, 5.209, 7.573], [2.497, 3.029, 14.506], [1.0, 3.898, 10.377], [2.047, 4.488, 13.934], [10.332, 4.784, 11.162], [0.328, 7.123, 8.876], [3.988, 5.524, 12.558], [0.431, 0.692, 14.355], [2.466, 4.561, 10.543], [0.644, 3.569, 8.784], [4.739, 2.2, 7.629], [10.146, 8.079, 6.502], [4.772, 8.794, 6.89], [8.972, 5.552, 11.7], [6.522, 4.073, 7.964], [7.016, 1.912, 6.352], [3.622, 9.763, 9.069], [6.17, 6.789, 8.011], [7.192, 0.304, 11.252], [5.922, 2.996, 6.873], [5.887, 7.631, 6.638], [8.06, 1.211, 10.229], [8.675, 8.676, 6.985], [3.086, 3.163, 15.999], [8.685, 10.321, 7.034], [0.928, 2.487, 11.187], [0.257, 4.085, 6.177], [2.465, 3.141, 6.801], [9.196, 6.568, 12.885], [2.119, 8.528, 7.319], [7.323, 1.287, 8.8], [10.026, 3.853, 7.63], [3.101, 0.407, 6.733], [5.366, 3.873, 5.613], [3.678, 5.678, 10.903], [0.922, 7.451, 7.382], [7.203, 3.108, 12.043], [7.659, 1.993, 13.185], [9.201, 5.213, 8.03], [4.592, 1.728, 12.417], [3.304, 7.149, 10.558], [3.167, 1.871, 7.481], [7.318, 8.254, 6.148], [9.805, 2.408, 23.258], [8.45, 9.412, 24.719], [3.2, 5.908, 24.729], [8.45, 5.907, 24.72], [9.818, 5.907, 23.252], [7.148, 4.155, 24.358], [9.818, 9.409, 23.25], [9.774, 5.786, 21.198], [6.381, 3.734, 19.907], [7.656, 6.514, 20.049], [1.903, 7.657, 24.358], [7.155, 7.658, 24.35], [4.473, 4.305, 18.194], [8.392, 0.672, 22.768], [6.0, 2.41, 24.786], [1.466, 8.164, 18.263], [9.394, 7.606, 20.389], [3.142, 4.15, 22.777], [1.638, 1.448, 20.083], [1.895, 0.66, 24.366], [7.894, 8.9, 16.35], [2.685, 9.34, 19.36], [4.488, 1.009, 18.817], [1.189, 6.404, 16.678], [8.973, 0.54, 20.431], [0.748, 2.408, 24.788], [5.671, 4.155, 22.974], [6.238, 1.863, 18.995], [4.125, 4.158, 20.293], [4.566, 5.908, 23.256], [0.422, 4.155, 22.975], [6.01, 5.913, 24.778], [9.733, 0.706, 15.407], [2.833, 8.503, 16.728], [3.154, 7.66, 22.774], [5.67, 0.662, 22.974], [4.553, 2.409, 23.265], [7.046, 0.791, 20.342], [3.344, 0.564, 20.422], [8.685, 9.465, 19.051], [6.011, 9.406, 24.78], [9.826, 1.316, 18.642], [5.68, 7.66, 22.962], [7.266, 1.181, 17.467], [7.148, 0.661, 24.357], [9.649, 2.518, 20.987], [4.565, 9.41, 23.258], [1.513, 8.341, 15.343], [3.191, 2.411, 24.746], [3.09, 7.697, 20.689], [8.392, 4.149, 22.769], [0.446, 2.852, 19.379], [0.758, 5.911, 24.782], [10.035, 7.134, 18.537], [3.199, 9.411, 24.73], [9.814, 9.425, 21.228], [0.422, 0.662, 22.975], [3.14, 0.672, 22.779], [8.123, 4.68, 20.576], [3.784, 5.678, 15.422], [1.897, 4.155, 24.365], [8.442, 2.41, 24.737], [4.292, 6.0, 21.067], [0.432, 7.659, 22.965], [8.682, 5.809, 15.986], [8.405, 7.66, 22.764], [9.003, 10.396, 17.225], [9.908, 5.514, 17.465], [0.328, 9.276, 17.053], [0.758, 9.405, 24.781], [3.005, 6.611, 18.664], [10.033, 8.224, 14.705], [5.825, 8.27, 10.72], [2.281, 7.168, 13.88], [0.779, 3.961, 17.47], [2.275, 4.067, 19.526], [6.53, 7.047, 14.459], [9.203, 4.266, 18.937], [9.678, 3.836, 14.361], [2.79, 4.984, 17.346], [6.046, 8.506, 18.744], [6.207, 4.419, 15.696], [0.942, 7.942, 11.614], [4.335, 2.351, 21.099], [4.293, 9.316, 21.176], [4.228, 0.307, 16.098], [3.56, 2.316, 13.487], [8.214, 7.709, 14.691], [1.158, 7.608, 20.353]]}, "structure_after_r2SCAN": {"cell_angstrom": [10.5, 10.5, 30.0], "elements": "O Si O O O O Si O O O Si O O O Si O O Si O Si O Si O O O Si O Si Si O Si Si O O O O Si O O O O O Si O O O O O Si Si Si Si O O O O O O O O Si O O Si Si Si O O Si O Si O Hf O O O Hf Hf Hf O O O Hf Hf O O O Hf Hf O O Hf O O O O Hf O O Hf Hf Hf O O O O O O Hf O Hf O O O O O Hf O Hf Hf O Hf O Hf O O O O O O Hf O Hf O O O O O Hf Hf O O O O Rb O O O O O Rb U Rb Rb Rb O O Rb O U O", "tags": "10101111011001011011101010001011110111000010000100101010010000010110110022222221112212211212111112211222112221112121212121212121221122121211121111111111111111111", "positions_angstrom": [[8.291, 2.673, 10.683], [9.276, 6.598, 8.929], [1.685, 10.469, 10.751], [2.996, 5.014, 5.212], [5.843, 2.845, 11.771], [1.928, 10.028, 14.088], [3.364, 5.698, 13.847], [10.494, 0.612, 12.66], [1.563, 6.036, 6.943], [8.564, 6.306, 10.348], [0.451, 0.949, 11.161], [9.256, 2.443, 7.497], [2.486, 1.594, 8.937], [7.867, 9.586, 13.558], [8.118, 1.306, 7.386], [9.752, 0.645, 10.077], [5.18, 5.217, 10.024], [5.619, 5.34, 8.483], [4.099, 1.004, 11.018], [3.011, 0.461, 9.968], [7.965, 4.511, 12.334], [3.418, 9.474, 7.466], [1.488, 2.061, 14.332], [8.483, 7.932, 8.411], [5.666, 0.514, 13.059], [4.455, 5.193, 5.915], [5.246, 6.572, 5.553], [1.819, 4.564, 6.28], [7.3, 0.359, 12.869], [4.248, 5.209, 7.573], [2.806, 2.964, 14.448], [1.072, 3.875, 10.347], [2.292, 4.434, 13.946], [10.463, 4.805, 11.129], [0.328, 7.123, 8.876], [4.18, 5.414, 12.444], [0.743, 0.619, 14.156], [2.558, 4.481, 10.478], [0.644, 3.569, 8.784], [4.739, 2.2, 7.629], [10.146, 8.079, 6.502], [4.772, 8.794, 6.89], [9.104, 5.53, 11.687], [6.522, 4.073, 7.964], [7.016, 1.912, 6.352], [3.622, 9.763, 9.069], [6.17, 6.789, 8.011], [7.425, 0.212, 11.214], [5.922, 2.996, 6.873], [5.887, 7.631, 6.638], [8.205, 1.145, 10.159], [8.675, 8.676, 6.985], [3.517, 3.051, 15.884], [8.685, 10.321, 7.034], [0.979, 2.465, 11.133], [0.257, 4.085, 6.177], [2.465, 3.141, 6.801], [9.372, 6.558, 12.838], [2.119, 8.528, 7.319], [7.323, 1.287, 8.8], [10.026, 3.853, 7.63], [3.101, 0.407, 6.733], [5.366, 3.873, 5.613], [3.745, 5.604, 10.847], [0.922, 7.451, 7.382], [7.428, 3.034, 11.996], [7.825, 1.931, 13.162], [9.201, 5.213, 8.03], [4.814, 1.684, 12.296], [3.35, 7.071, 10.505], [3.167, 1.871, 7.481], [7.318, 8.254, 6.148], [10.71, 2.421, 22.976], [9.355, 9.425, 24.436], [4.104, 5.921, 24.446], [9.355, 5.92, 24.438], [10.723, 5.92, 22.969], [8.053, 4.168, 24.075], [10.723, 9.422, 22.967], [10.564, 5.778, 20.911], [7.049, 3.884, 19.635], [8.368, 6.538, 19.925], [2.808, 7.67, 24.076], [8.06, 7.671, 24.067], [5.093, 4.26, 17.907], [9.296, 0.685, 22.486], [6.905, 2.423, 24.504], [2.148, 8.188, 18.084], [10.11, 7.633, 20.238], [4.047, 4.163, 22.495], [2.497, 1.546, 19.758], [2.8, 0.673, 24.083], [8.356, 8.886, 16.336], [3.369, 9.384, 19.15], [5.301, 0.912, 18.59], [1.781, 6.411, 16.547], [9.721, 0.56, 20.272], [1.652, 2.421, 24.505], [6.576, 4.168, 22.691], [6.943, 1.947, 18.831], [4.886, 4.196, 20.05], [5.47, 5.921, 22.973], [1.327, 4.168, 22.693], [6.915, 5.926, 24.496], [10.105, 0.615, 15.259], [3.368, 8.574, 16.433], [4.059, 7.673, 22.492], [6.574, 0.675, 22.691], [5.458, 2.422, 22.982], [7.83, 1.016, 20.203], [4.142, 0.56, 20.18], [9.242, 9.486, 18.956], [6.916, 9.419, 24.497], [10.573, 1.258, 18.437], [6.585, 7.672, 22.679], [7.985, 1.3, 17.3], [8.053, 0.674, 24.075], [10.494, 2.504, 20.764], [5.47, 9.423, 22.975], [1.928, 8.37, 15.191], [4.096, 2.424, 24.464], [3.877, 7.711, 20.434], [9.297, 4.162, 22.487], [1.161, 2.814, 19.127], [1.663, 5.924, 24.5], [10.678, 7.183, 18.364], [4.104, 9.424, 24.447], [10.706, 9.456, 20.944], [1.326, 0.675, 22.692], [4.045, 0.685, 22.497], [8.846, 4.713, 20.396], [4.211, 5.589, 15.238], [2.802, 4.168, 24.082], [9.347, 2.423, 24.455], [5.114, 6.028, 20.772], [1.337, 7.672, 22.683], [9.154, 5.809, 15.93], [9.31, 7.673, 22.482], [9.562, 10.384, 17.132], [10.488, 5.562, 17.326], [0.893, 9.255, 16.878], [1.662, 9.418, 24.499], [3.746, 6.661, 18.375], [10.405, 8.176, 14.607], [5.795, 8.152, 11.244], [2.592, 7.095, 13.754], [1.38, 3.98, 17.246], [2.964, 4.182, 19.24], [6.895, 7.009, 14.527], [9.854, 4.24, 18.735], [9.88, 3.597, 14.44], [3.34, 4.949, 17.199], [6.711, 8.334, 18.565], [6.66, 4.366, 15.539], [1.078, 7.941, 11.648], [5.178, 2.369, 20.781], [5.126, 9.315, 20.876], [4.853, 0.28, 15.99], [3.844, 2.339, 13.359], [8.585, 7.688, 14.687], [1.947, 7.556, 20.112]]}, "run_times": ["melt and quench of 2 cells with the learned potential PET-MAD, 64 runs (161 atoms): 2,244 to 7,553 s each on 4 vCPUs (AMD EPYC, Intel Xeon).", "r²SCAN relaxation, 122 runs (161 atoms): 326 to 2,683 s each on 16 vCPUs (AMD EPYC, Intel Xeon).", "HSE06 single point, 2 runs (161 atoms): 611 to 837 s each on 16 vCPUs (AMD EPYC)."]}